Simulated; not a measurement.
{"formula": "C8H4N8", "space_group": "P2_1", "property": "relaxed structure and formation energy", "method": {"name": "r²SCAN+rVV10", "program": "dft", "known_error": "On molecular and organic crystals with hydrogen in our tests, none with a Hubbard U, it put 14 formation energies 0.1 eV per atom below their measured enthalpies, and made volumes 5% too small, on average. Its competing phases and elements may have used any of our builds. Put on one zero, their energies agreed within 0.13 meV per atom in nine of ten, but about one magnetic run in fifty ended in another state."}, "notes": ["The hull is built from a list of measured and predicted phases of these elements, in the same method. Most of those were relaxed by a learned potential and then loosely by DFT, which in a few left the potential's cell as it was.", "The formation energy leaves out zero-point energy, which matters with so much hydrogen.", "The cohesive energy is relative to free atoms, and not to free molecules.", "An organic compound can lie far above the hull and still keep, since its bonds change only over high barriers.", "The groups are judged by their atoms' distances, and leave out bonds to metals.", "A label such as C1 counts that element's sites, in the structure's order.", "The formation energy is relative to graphite, H₂ molecules and N₂ molecules.", "Our list of phases has no other structure of this formula, so none was compared.", "In a crystal of molecules, the gap in r²SCAN+rVV10 was typically 35 to 45% narrower than by G₀W₀ in our tests."], "structure": {"cell": {"a": 7.46, "b": 5.052, "c": 11.738, "beta": 104.55}, "sites": [["C", "2a", 0.0247, -0.0008, 0.2511], ["C", "2a", 0.0308, 0.8589, 0.6281], ["C", "2a", 0.0366, 0.3047, 0.8407], ["C", "2a", 0.097, 0.6803, 0.7181], ["C", "2a", 0.1565, 0.3576, 0.4334], ["C", "2a", 0.2135, 1, 0.313], ["C", "2a", 0.2786, 0.1792, 0.4046], ["C", "2a", 0.3262, 0.8048, 0.2776], ["H", "2a", 0.1259, 0.9998, 0.6054], ["H", "2a", 0.2064, 0.494, 0.5057], ["H", "2a", 0.2422, 0.6803, 0.764], ["H", "2a", 0.4229, 0.1756, 0.4527], ["N", "2a", 0.068, 0.6249, 0.1277], ["N", "2a", 0.2236, 0.311, 0.8966], ["N", "2a", 0.2452, 0.6339, 0.1907], ["N", "2a", 0.2859, 0.1187, 0.9591], ["N", "2a", 0.3638, 0.9572, 0.0167], ["N", "2a", 0.373, 0.463, 0.1732], ["N", "2a", 0.4739, 0.0304, 0.7519], ["N", "2a", 0.5037, 0.7403, 0.314]], "relaxed_in": "r²SCAN+rVV10", "before_relaxation": {"source": "a measured one from the Crystallography Open Database", "space_group": "P2_1", "cell": {"a": 7.48, "b": 5.135, "c": 11.996, "beta": 104.16}, "sites": [["C", "2a", 0.0209, 0, 0.2521], ["C", "2a", 0.0351, 0.8534, 0.6296], ["C", "2a", 0.0396, 0.3105, 0.8399], ["C", "2a", 0.1003, 0.681, 0.7186], ["C", "2a", 0.1493, 0.3481, 0.4318], ["C", "2a", 0.207, 0.9967, 0.3138], ["C", "2a", 0.2714, 0.1708, 0.4047], ["C", "2a", 0.3206, 0.8021, 0.2795], ["H", "2a", 0.115, 0.9745, 0.6103], ["H", "2a", 0.1906, 0.4652, 0.4918], ["H", "2a", 0.2236, 0.685, 0.7587], ["H", "2a", 0.394, 0.1673, 0.446], ["N", "2a", 0.0637, 0.6333, 0.1291], ["N", "2a", 0.2264, 0.3239, 0.8959], ["N", "2a", 0.2414, 0.6391, 0.1929], ["N", "2a", 0.2839, 0.1319, 0.9597], ["N", "2a", 0.3551, 0.9713, 0.0178], ["N", "2a", 0.3685, 0.468, 0.175], ["N", "2a", 0.4798, 0.0301, 0.7501], ["N", "2a", 0.4966, 0.7371, 0.3164]]}}, "values": {"formation_energy_eV_per_atom": 0.277, "energy_above_hull_meV_per_atom": 402, "cohesive_energy_eV_per_atom": 5.19, "band_gap_eV": 3.15, "gap_is_direct": true, "least_direct_gap_eV": 3.15, "density_g_per_cm3": 1.65, "volume_Å3_per_atom": 10.7, "magnetic_order": "none", "covalent_groups_of_non_metals_per_formula_unit": {"C8H4N8": 1}, "dimensions_of_bonding": 0, "is_polar": true, "nearest_neighbours_Å": {"C–H": 1.08, "N–N": 1.12, "C–N": 1.31, "C–C": 1.38}, "neighbours": {"C1 and C6": "3 C at 1.40 to 1.44 Å", "C2, C4, C5 and C7": "1 H at 1.08 Å and 2 C at 1.38 to 1.40 Å (C–C–C 119 to 121°)", "C3 and C8": "2 N at 1.31 to 1.39 Å and 1 C at 1.42 to 1.44 Å", "H1, H2, H3 and H4": "1 C at 1.08 Å", "N1, N2 and N8": "1 C at 1.31 to 1.39 Å and 1 N at 1.24 to 1.35 Å (C–N–N 105 to 117°)", "N3": "2 N at 1.34 Å and 1 C at 1.36 Å", "N4": "2 N at 1.12 and 1.24 Å (171° apart)", "N5": "1 N at 1.12 Å", "N6 and N7": "2 N at 1.30 to 1.35 Å (105 to 112° apart)"}, "lowest_mixture_of_other_formulas": [{"formula": "C3H6N6", "space_group": "P2_1/c", "share_of_atoms": 0.5, "formation_energy_eV_per_atom": -0.23}, {"formula": "C", "share_of_atoms": 0.3}, {"formula": "N2", "space_group": "P4_2/mnm", "share_of_atoms": 0.2, "formation_energy_eV_per_atom": -0.047, "structure_is_from": "the Materials Project"}], "energy_above_that_mixture_meV_per_atom": 402}, "measured": ["Measured at 100 K: a = 7.480 Å, b = 5.135 Å, c = 11.996 Å and β = 104.16° (Journal of Organic Chemistry, 2022; COD 4038997). The relaxed volume is 4.2% smaller. In the measured cell, the relaxed fractional coordinates put every atom but H within 0.10 Å of its measured place, and every H within 0.24 Å. A measured place of H is often rough, above all where it was found with X-rays, which hardly see H and put it too near the atom that it is bonded to.", "Measured: volume 11.17 Å³/atom (100 K, diffraction)."], "notes_on_the_results": {"notes": ["DFT reaches this structure both by itself and after a learned potential has taken the relaxation's first steps. No distortion of lower symmetry was looked for, except any that an order of spins or orbitals brings, so the crystal may be unstable against one.", "The strongest bonds, judged by their lengths, form separate C₈H₄N₈ groups, and the shortest contact between those is H–N at 2.50 Å. Between atoms other than H it is N–N at 2.92 Å.", "No moments survive from a start with parallel spins.", "The band gap is direct, at a point near k = (0.5, 0.43, −0.04). Here k is in the reciprocal axes of the conventional cell."]}, "run_times": {"relaxation_and_ground_state": ["The learned potential PET-MAD, first guess at the structure, which DFT may not use (40 atoms): 33 s on 4 vCPUs (AMD EPYC).", "r²SCAN+rVV10 single point, 2 runs (40 atoms, 24 k-points, spin-polarised): 15 to 16 s each on 16 vCPUs (AMD EPYC).", "r²SCAN+rVV10 relaxation, 4 runs (40 atoms): from 11 s (24 k-points, 2 steps) to 40 s (24 k-points, 14 steps) on 16 vCPUs (AMD EPYC), summing to 89 s.", "r²SCAN+rVV10 single point with band energies, 3 runs (40 atoms, 24 k-points): from 12 s (bands at 23 k-points) to 26 s (bands at 77 k-points) on 16 vCPUs (AMD EPYC), summing to 57 s.", "Together these used 49 vCPU-minutes."]}}